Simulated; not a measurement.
{"material": "amorphous SiO₂/largely crystalline HfO₂ with an oxide layer of 75% Tc and 25% Nb", "family": "dipole layers between amorphous silica and largely crystalline hafnia", "design": {"dopant": "Nb", "codopant": "Tc", "share": 75}, "added_cations_1e14_per_cm2": {"Nb": 1.81, "Tc": 5.44}, "method": "Learned potentials made this structure. NEP89 quenched the two films, and PET-MAD relaxed them, and then, with every mass set to 25 u, melted the middle of the stack at 5000 K, held it at 3200 K for 4.5 ps, cooled it to 1400 K in 9 ps and then to 100 K, and relaxed it. r²SCAN at 500 eV (PAW, Γ point, dipole correction) then relaxed it for up to 12 steps, towards 0.12 eV/Å. Atoms tagged 0 stayed where the potentials put them, and those tagged 2 moved as one body. The undoped stacks' and crystalline oxides' values were calculated beforehand in the DFT code, with the same PAW files. A threshold shift is the vacuum step of a blank, which is the same stack with a layer of HfO₂, less this stack's. In trials with Tc alone, no chain of bonds joined the silica to the hafnia in 8 of 11 cells. The shift of such a cell is that of two separate faces with the oxide between them, and not of a bonded gate stack.", "check_against_measurements": "This method missed its check: for six elements, differences between mean shifts were 0.32 V off, where 0.25 was allowed and predicting no change gives 0.44. That supports a large change's direction, and not its size. The other quantities are unchecked. No measured shift was compared for Nb. No measured shift was compared for Tc.", "limits": "There is no silicon channel, gate metal or fixed charge, and the layer was put at the interface by hand. The potentials have no explicit long-range electrostatics. PET-MAD's energies favour large dipoles more than r²SCAN's do, so it probably exaggerates differences between layers. The slab's free faces can set its gap. The melt's height is fixed by an assumed volume for each oxide, which the added thickness mostly repeats.", "note": "This is one small glass. Its step scatters from glass to glass by 0.6 to 1.2 V, depending on the layer, so only the mean of many is a prediction. A state's shares are as the DFT code divides it among the atoms, and another division would give other shares.", "zero_of_the_shifts": "The blank only adds HfO₂ to HfO₂, which should shift nothing, yet its vacuum step lies 0.26 ± 0.05 V from that of the stack with no layer, for an unknown cause. So the zero of these shifts is unsure by about that much, and those from the blank were mostly more negative than the measured ones.", "r2SCAN": {"vacuum_step_hafnia_less_silica_eV": -0.002, "slab_gap_eV": 1.213, "highest_filled_state_shares": {"Si": 0.0, "O": 0.94, "Hf": 0.05, "Nb": 0.0, "Tc": 0.0}, "lowest_empty_state_shares": {"Si": 0.01, "O": 0.5, "Hf": 0.01, "Nb": 0.0, "Tc": 0.48}, "threshold_shift_V": -1.158, "largest_force_left_eV_per_angstrom": 0.634, "dopants": {"Nb": {"effective_coordination_number": 5.1, "oxygen_bond_angstrom": 1.942, "share_of_its_oxygens_on_Si": 0.0, "share_of_its_oxygens_on_Hf": 0.82}, "Tc": {"effective_coordination_number": 3.93, "oxygen_bond_angstrom": 1.717, "share_of_its_oxygens_on_Si": 0.08, "share_of_its_oxygens_on_Hf": 0.4}}, "Si_O_Si_bridges": 47, "oxygens_on_one_Si": 2, "O_O_bonds": 0}, "structure_from_the_learned_potentials": {"cell_angstrom": [10.5, 10.5, 32.0], "elements": "Si Si O O Si O Si O Si Si O O O O O O Si O O Si O O Si O O O O O Si O O O O Si O O Si Si O O Si O Si Si O O Si Si O O O O O O Si O O O O O O O Si O O Si O Si Si O O Si O O O O O O Hf O Hf O O O Hf O O O O O O O Hf O O Hf O O O Hf O Hf Hf Hf Hf O Hf O Hf Hf O Hf O O O O O Hf O O Hf Hf O O Hf Hf O O O O O O O O O Hf Hf O O O Hf O Hf Hf Nb O O O O O O O O O Tc O O O O O O O O O O O Tc O O Tc O Nb O Tc O Tc O Tc", "tags": "0101000011100001110111100100111111100110000111000101011000111001111011102221111221112111112212221111212212212112212121122121211112111222112111121111111111111111111111111111111111", "positions_angstrom": [[4.026, 0.804, 6.131], [9.02, 4.222, 10.831], [7.85, 9.579, 5.285], [7.743, 6.88, 9.74], [6.425, 9.243, 6.043], [7.815, 1.216, 8.499], [9.622, 6.257, 5.96], [5.628, 2.714, 8.778], [4.807, 7.614, 10.829], [2.856, 2.468, 10.555], [1.351, 5.367, 11.814], [0.784, 2.546, 5.44], [5.471, 4.987, 5.491], [0.204, 5.222, 5.26], [9.85, 6.064, 7.579], [5.225, 7.545, 9.256], [6.962, 2.135, 9.539], [1.817, 9.964, 9.582], [6.724, 6.075, 7.552], [6.375, 6.443, 9.022], [10.061, 4.634, 9.662], [3.644, 3.82, 10.193], [0.929, 3.914, 12.379], [9.876, 7.841, 5.613], [8.093, 5.905, 5.451], [4.46, 9.16, 11.016], [2.8, 4.302, 5.379], [1.184, 4.244, 7.453], [7.677, 6.844, 11.367], [6.487, 1.304, 10.846], [1.608, 6.127, 9.258], [2.085, 2.02, 9.214], [6.842, 2.077, 13.393], [4.761, 4.045, 9.055], [5.768, 5.11, 9.71], [3.598, 0.368, 7.664], [8.024, 10.09, 8.408], [1.941, 6.497, 10.816], [6.104, 7.153, 11.741], [4.524, 2.376, 5.975], [1.084, 0.961, 5.743], [5.212, 10.276, 5.659], [9.383, 9.387, 5.855], [8.797, 9.512, 11.441], [9.922, 3.495, 11.972], [3.857, 1.272, 10.928], [1.238, 4.073, 5.841], [2.177, 0.593, 8.453], [4.113, 4.438, 7.632], [5.142, 0.223, 12.879], [6.049, 7.687, 5.644], [3.525, 6.673, 11.104], [2.629, 0.649, 5.262], [8.225, 9.599, 9.926], [6.573, 0.827, 12.379], [6.734, 9.429, 7.645], [9.28, 9.691, 7.46], [1.032, 0.646, 7.331], [7.931, 3.281, 10.122], [1.906, 2.766, 11.808], [1.232, 7.909, 11.137], [10.432, 10.447, 5.162], [4.257, 4.004, 6.074], [7.86, 10.36, 12.464], [8.252, 5.373, 11.704], [1.316, 9.514, 11.078], [10.325, 10.045, 11.451], [0.467, 5.274, 8.473], [3.923, 10.434, 11.825], [8.669, 7.976, 11.945], [2.374, 10.09, 12.193], [6.55, 6.152, 5.958], [5.479, 9.874, 26.026], [7.945, 8.455, 24.684], [2.929, 9.998, 26.14], [7.326, 0.036, 18.597], [6.159, 5.494, 20.273], [4.446, 1.061, 19.183], [9.716, 4.402, 18.975], [10.452, 10.026, 26.183], [9.781, 1.451, 25.83], [9.016, 8.661, 20.771], [8.972, 0.901, 21.195], [3.831, 4.857, 20.355], [9.548, 4.789, 25.697], [0.181, 8.234, 24.11], [0.925, 7.088, 17.553], [6.461, 8.312, 20.469], [2.881, 9.548, 17.929], [0.232, 4.933, 24.063], [3.04, 6.655, 26.067], [7.969, 4.603, 24.513], [0.397, 1.5, 21.791], [0.544, 3.114, 25.976], [8.414, 6.481, 26.158], [6.7, 10.059, 24.457], [5.043, 0.424, 16.693], [1.432, 6.577, 22.275], [4.083, 3.094, 22.325], [2.586, 6.48, 20.529], [5.509, 1.399, 24.221], [7.87, 6.75, 20.896], [4.184, 8.337, 25.578], [1.874, 3.11, 24.451], [3.118, 10.313, 19.879], [2.697, 8.364, 24.164], [1.585, 10.061, 24.533], [8.636, 4.77, 20.755], [4.236, 1.151, 25.831], [0.139, 8.216, 21.949], [7.818, 3.066, 19.092], [9.606, 8.13, 25.735], [0.354, 6.541, 26.039], [6.67, 6.652, 22.557], [2.774, 4.902, 24.223], [5.298, 8.508, 23.908], [5.762, 1.841, 26.838], [5.096, 4.829, 22.051], [1.488, 1.036, 16.45], [8.631, 3.061, 26.539], [6.91, 6.429, 24.64], [10.454, 4.676, 21.969], [8.02, 0.971, 25.109], [6.62, 3.326, 22.122], [4.303, 5.038, 25.732], [7.562, 10.072, 20.507], [6.942, 2.222, 16.429], [1.02, 8.06, 20.1], [0.813, 5.239, 20.069], [3.46, 3.115, 25.901], [0.227, 1.284, 24.126], [9.268, 3.045, 22.578], [9.383, 0.72, 15.803], [5.532, 6.867, 26.014], [2.714, 1.246, 24.309], [1.667, 6.565, 24.469], [6.195, 1.614, 18.407], [5.06, 3.667, 18.122], [5.992, 4.394, 26.518], [10.335, 10.012, 18.172], [5.208, 1.564, 22.169], [4.026, 6.612, 22.1], [5.008, 8.375, 21.872], [6.821, 2.908, 25.599], [10.329, 7.971, 18.532], [9.392, 6.593, 22.239], [5.385, 5.027, 24.082], [3.561, 8.308, 20.362], [0.964, 10.014, 22.471], [3.203, 5.6, 14.975], [10.203, 2.978, 20.353], [3.569, 2.908, 15.065], [3.642, 6.214, 18.356], [10.126, 2.509, 17.781], [10.44, 0.951, 17.09], [3.101, 9.599, 15.082], [6.099, 4.343, 14.927], [8.691, 3.619, 14.802], [6.523, 1.456, 20.552], [7.714, 6.406, 14.966], [9.008, 7.984, 16.81], [1.074, 3.897, 13.999], [9.122, 6.584, 19.127], [9.239, 5.087, 16.989], [6.224, 6.088, 17.849], [1.795, 4.113, 16.801], [2.426, 4.137, 15.245], [4.157, 10.367, 21.709], [1.595, 0.909, 20.318], [5.048, 5.28, 18.748], [10.396, 6.507, 14.831], [8.123, 2.752, 21.035], [1.368, 3.168, 22.446], [3.97, 9.559, 16.519], [4.88, 8.149, 16.521], [7.131, 3.036, 14.913], [6.659, 10.18, 22.433], [9.103, 6.482, 15.899]]}, "structure_after_r2SCAN": {"cell_angstrom": [10.5, 10.5, 32.0], "elements": "Si Si O O Si O Si O Si Si O O O O O O Si O O Si O O Si O O O O O Si O O O O Si O O Si Si O O Si O Si Si O O Si Si O O O O O O Si O O O O O O O Si O O Si O Si Si O O Si O O O O O O Hf O Hf O O O Hf O O O O O O O Hf O O Hf O O O Hf O Hf Hf Hf Hf O Hf O Hf Hf O Hf O O O O O Hf O O Hf Hf O O Hf Hf O O O O O O O O O Hf Hf O O O Hf O Hf Hf Nb O O O O O O O O O Tc O O O O O O O O O O O Tc O O Tc O Nb O Tc O Tc O Tc", "tags": "0101000011100001110111100100111111100110000111000101011000111001111011102221111221112111112212221111212212212112212121122121211112111222112111121111111111111111111111111111111111", "positions_angstrom": [[4.026, 0.804, 6.131], [9.028, 4.223, 10.814], [7.85, 9.579, 5.285], [7.743, 6.881, 9.731], [6.425, 9.243, 6.043], [7.815, 1.216, 8.499], [9.622, 6.257, 5.96], [5.628, 2.714, 8.778], [4.82, 7.633, 10.821], [2.849, 2.471, 10.591], [1.354, 5.383, 11.793], [0.784, 2.546, 5.44], [5.471, 4.987, 5.491], [0.204, 5.222, 5.26], [9.85, 6.064, 7.579], [5.226, 7.551, 9.247], [6.967, 2.14, 9.532], [1.846, 9.944, 9.562], [6.724, 6.075, 7.552], [6.372, 6.444, 9.022], [10.073, 4.623, 9.65], [3.636, 3.812, 10.186], [0.921, 3.947, 12.384], [9.876, 7.841, 5.613], [8.093, 5.905, 5.451], [4.508, 9.183, 11.021], [2.8, 4.302, 5.379], [1.184, 4.244, 7.453], [7.689, 6.853, 11.36], [6.499, 1.298, 10.827], [1.618, 6.128, 9.242], [2.071, 1.999, 9.257], [6.92, 2.138, 13.336], [4.757, 4.041, 9.056], [5.759, 5.112, 9.704], [3.598, 0.368, 7.664], [8.024, 10.09, 8.408], [1.948, 6.508, 10.799], [6.114, 7.153, 11.719], [4.524, 2.376, 5.975], [1.084, 0.961, 5.743], [5.212, 10.276, 5.659], [9.383, 9.387, 5.855], [8.824, 9.526, 11.427], [9.937, 3.483, 11.939], [3.862, 1.29, 10.97], [1.238, 4.073, 5.841], [2.177, 0.593, 8.453], [4.113, 4.438, 7.632], [5.203, 0.247, 12.873], [6.049, 7.687, 5.644], [3.53, 6.7, 11.087], [2.629, 0.649, 5.262], [8.23, 9.598, 9.92], [6.625, 0.853, 12.367], [6.734, 9.429, 7.645], [9.28, 9.691, 7.46], [1.032, 0.646, 7.331], [7.93, 3.292, 10.11], [1.931, 2.8, 11.865], [1.226, 7.91, 11.109], [10.432, 10.447, 5.162], [4.257, 4.004, 6.074], [7.914, 10.395, 12.45], [8.275, 5.383, 11.681], [1.343, 9.511, 11.062], [10.353, 10.053, 11.416], [0.467, 5.274, 8.473], [3.961, 10.442, 11.849], [8.681, 7.991, 11.919], [2.407, 10.063, 12.176], [6.55, 6.152, 5.958], [5.402, 10.564, 25.67], [7.868, 9.144, 24.327], [2.853, 10.687, 25.783], [7.249, 0.787, 18.257], [6.076, 6.175, 19.921], [4.388, 1.785, 19.109], [9.704, 5.048, 18.608], [10.376, 10.715, 25.826], [9.704, 2.14, 25.473], [8.953, 9.314, 20.37], [8.914, 1.573, 20.839], [3.743, 5.517, 20.0], [9.471, 5.478, 25.34], [0.094, 8.92, 23.746], [0.871, 7.745, 17.146], [6.392, 8.994, 20.103], [2.833, 10.427, 17.635], [0.157, 5.63, 23.707], [2.964, 7.345, 25.71], [7.892, 5.292, 24.156], [0.311, 2.184, 21.458], [0.468, 3.804, 25.619], [8.337, 7.17, 25.801], [6.624, 10.749, 24.1], [4.988, 1.392, 16.524], [1.361, 7.283, 21.918], [4.013, 3.752, 21.982], [2.526, 7.159, 20.176], [5.432, 2.088, 23.864], [7.803, 7.416, 20.539], [4.107, 9.027, 25.221], [1.797, 3.8, 24.094], [3.02, 11.009, 19.67], [2.62, 9.054, 23.807], [1.509, 10.75, 24.176], [8.597, 5.45, 20.411], [4.159, 1.84, 25.474], [0.067, 8.895, 21.582], [7.719, 3.77, 18.795], [9.529, 8.819, 25.378], [0.277, 7.23, 25.682], [6.598, 7.367, 22.19], [2.698, 5.592, 23.866], [5.241, 9.174, 23.566], [5.685, 2.531, 26.481], [5.01, 5.483, 21.704], [1.121, 1.693, 15.899], [8.555, 3.75, 26.182], [6.833, 7.119, 24.283], [10.394, 5.38, 21.621], [7.943, 1.66, 24.752], [6.556, 4.04, 21.772], [4.227, 5.728, 25.375], [7.504, 10.738, 20.147], [6.92, 3.057, 16.201], [0.947, 8.718, 19.714], [0.759, 5.925, 19.74], [3.383, 3.804, 25.544], [0.15, 1.97, 23.766], [9.218, 3.726, 22.231], [8.988, 1.267, 15.394], [5.456, 7.556, 25.657], [2.637, 1.936, 23.952], [1.591, 7.254, 24.112], [6.109, 2.378, 18.189], [4.975, 4.326, 17.839], [5.915, 5.083, 26.161], [10.176, 10.558, 17.703], [5.108, 2.201, 21.8], [3.954, 7.277, 21.75], [4.956, 9.022, 21.539], [6.744, 3.597, 25.242], [10.262, 8.564, 18.156], [9.314, 7.287, 21.89], [5.319, 5.714, 23.723], [3.497, 8.99, 20.016], [0.896, 10.685, 22.106], [2.566, 6.215, 15.057], [10.138, 3.645, 19.976], [3.246, 3.704, 15.711], [3.536, 6.879, 18.006], [9.762, 2.955, 17.429], [10.118, 1.486, 16.627], [3.253, 10.4, 14.859], [5.909, 4.585, 14.17], [8.571, 4.185, 14.345], [6.505, 2.135, 20.268], [7.473, 6.904, 14.56], [8.864, 8.476, 16.399], [0.989, 4.033, 14.014], [9.068, 7.185, 18.739], [8.892, 5.62, 16.656], [6.14, 6.741, 17.486], [0.99, 4.837, 16.894], [1.939, 4.729, 15.459], [4.024, 11.002, 21.501], [1.469, 1.592, 19.961], [4.961, 5.966, 18.407], [10.203, 6.857, 14.516], [8.056, 3.441, 20.713], [1.292, 3.862, 22.087], [4.032, 10.44, 16.342], [5.042, 9.116, 16.471], [7.08, 3.467, 14.546], [6.581, 10.841, 22.065], [8.853, 6.966, 15.522]]}, "run_times": ["melt and quench of 2 cells with the learned potential PET-MAD, 64 runs (178 atoms): 2,289 to 5,426 s each on 4 vCPUs (AMD EPYC, Intel Xeon).", "r²SCAN relaxation, 127 runs (178 atoms): 216 to 880 s each on 16 vCPUs (AMD EPYC, Intel Xeon).", "HSE06 single point, 4 runs (178 atoms): 954 to 1,669 s each on 16 vCPUs (AMD EPYC, Intel Xeon)."]}